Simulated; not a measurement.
{"formula": "Y2Sc2Si2C", "space_group": "I4/mmm", "property": "orbital make-up of the electronic states", "method": {"name": "r²SCAN, with Löwdin's projections of the states", "program": "our DFT code", "known_error": "In our tests on 61 crystals, our DFT code and VASP agreed within 0.05 eV on a centre and 1 point on a share nine times in ten, but another choice of orbitals often changes a share by 10 to 60% of itself, and typically moves a centre by 0.1 eV, or by 0.3 for an early metal's d and 0.7 for a metal's p."}, "notes": ["Our DFT code projects the states on free atoms' orbitals, made orthogonal by Löwdin's method, and our own script averages over energy, so counts and shares are approximate.", "A shell's centre is the mean energy of the middle 80% of its filled states, over all its element's atoms, and its marks are the means around their 10% and 90% points. Its count includes its share of the bonds, so a formally empty shell has one too.", "Energies are from the Fermi level, and states are counted down to −17 eV. A shell may have gaps between its marks, so its centre is a mean and needn't be a level. Weight in a distant band can pull a mark far out, and the centre too.", "Densities of states are of both spins, and are converged to about 5%, except beside narrow peaks and in dips. Those at the Fermi level are averaged over about 0.1 eV, so beside a steep edge they take in its tail.", "The rest of the states lies in shells that aren't named, such as most elements' outer s, or in no orbital, as between the atoms. Most metals' empty p shells aren't projected on, so their neighbours' counts and shares take in part of that weight.", "The d shells of Y and Sc are wide enough to take in part of the neighbours' states, so their weight in the filled states and at the Fermi level can be too high."], "values": {"filled_shells": {"Y 4d": {"electrons_per_atom": 1.9, "centre_eV": null, "lower_mark_eV": null, "upper_mark_eV": -1.0}, "Sc 3d": {"electrons_per_atom": 1.8, "centre_eV": null, "lower_mark_eV": null, "upper_mark_eV": -1.2}, "Si 3p": {"electrons_per_atom": 3.4, "centre_eV": -2.11, "lower_mark_eV": -3.6, "upper_mark_eV": -1.2}, "C 2p": {"electrons_per_atom": 3.4, "centre_eV": -2.64, "lower_mark_eV": -3.9, "upper_mark_eV": -1.6}}, "states_at_the_fermi_level_per_eV_per_atom": 0.06, "mean_states_per_eV_per_atom_in_ranges_from_the_fermi_level": {"−1.5 to 0 eV": 0.31, "−0.3 to 0 eV": 0.054, "0 to 0.3 eV": 0.22, "0 to 1.5 eV": 0.57}, "shares_at_the_fermi_level_percent": {"Y 4d": 55, "Sc 3d": 26, "Si 3p": 10, "C 2p": 4, "the rest": 5}, "states_at_the_fermi_level_per_eV_per_atom_of_its_element": {"Y 4d": 0.12, "Sc 3d": 0.054, "Si 3p": 0.021, "C 2p": 0.016}}, "structure": {"cell": {"a": 4.381, "c": 14.994}, "sites": [["Y", "4e", 0, 0, 0.1658], ["Sc", "4c", 0, 0.5, 0], ["Si", "4e", 0, 0, 0.3677], ["C", "2a", 0, 0, 0]], "relaxed_in": "r²SCAN", "starting_structure": "a calculated one from the Alexandria database"}, "ground_state": {"method": "r²SCAN", "program": "our DFT code", "energy_above_hull_meV_per_atom": 0, "magnetic_order": "none"}, "notes_on_the_results": {"notes": ["Part of Y 4d lies far down, among the s bands, which pull its lower mark down to −7.1 eV, and can pull its centre too, which comes out at −2.54 eV, so neither is given as a value.", "Part of Sc 3d lies far down, among the s bands, which pull its lower mark down to −7.1 eV, and can pull its centre too, which comes out at −2.58 eV, so neither is given as a value.", "Within 1.5 eV of the Fermi level the density of states, per eV and atom and averaged over about 0.1 eV, is highest (0.94) at +0.60 eV. It stays above half of that from +0.28 to +0.93 eV. Within 1.5 eV of the Fermi level it is lowest (0.044) at −0.05 eV."]}, "run_times": {"this_property": ["Our DFT code, r²SCAN single point with density of states (7 atoms, 9×9×9 k-mesh, 16×16×16 k-mesh for the density of states): 15 s on 16 vCPUs (AMD EPYC)."]}}